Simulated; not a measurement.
{"subject": "Diffusion of one Co adatom on two layers of pseudomorphic Ir on Ru(0001)", "series": ["Adatoms on two layers of pseudomorphic Ir on Ru(0001), in which the adatom changes", "Co adatoms on Ru(0001), with a pseudomorphic cap beneath them, in which the cap changes"], "substrate": "The cell has Ir₃₂Ru₄₈ and one adatom, in 10.79 × 10.79 Å at 60°, and is 24.0 Å high. It was cut from the hcp crystal (a = 2.697 Å in r²SCAN+rVV10, and r²SCAN+rVV10's c/a of 1.577), with close-packed rows along x, and its lowest 32 atoms are held. The added element's arrangement is a chosen model, begun on the sites that continue the metal's own stacking, and wasn't compared with others, such as mixed, clustered or misfitted ones. The clean slab was relaxed in each semilocal method, also from one random shake, which found nothing lower by over 0.02 eV. No other reconstruction was tried, whatever the real face does.", "method": {"r²SCAN+rVV10": "Plane-wave PAW in the DFT code, with a cutoff of 570 eV (the middle of a smooth one), 3 × 3 k-points centred on Γ, Gaussian smearing of 0.15 eV extrapolated to zero, and a dipole correction. Spin is collinear, with a free moment. Each site and saddle is converged to 0.03 eV/Å on DFT's own forces, and each saddle's DFT curvature along its path is negative or nearly zero, unless a doubt says otherwise. Forces had an SCF tolerance of 1e-6 eV an atom, which is looser than the default. Each energy had the default, and the program's search for lower electronic states.", "PBEsol": "Converged in the same way at its own lattice constant (-0.2%), with a cutoff of 420 eV. Its points began at r²SCAN+rVV10's, and it had no search of its own for other sites or paths.", "RPBE": "Converged in the same way at its own lattice constant (+1.4%), with a cutoff of 420 eV. Its points began at r²SCAN+rVV10's, and it had no search of its own for other sites or paths.", "search": "The learned potential PET-OMat-S v1.0.0, corrected to this case's 12 r²SCAN+rVV10 points, proposed the structures. From 6 unlike places it found 2 sites and traced 2 paths between sites, and 4 exchanges with one surface atom, of which DFT followed the lowest if it came within about 0.6 eV of the hops. Every energy here is DFT's, but which sites a saddle joins, and the stability of each point in other directions, rest on that corrected potential. An exchange that DFT didn't follow can still end far below the adatom's lowest site.", "left_out": "The energies have no zero-point or thermal part, and no spin–orbit coupling. The cell is neutral, and the surface has no defects but those named."}, "known_errors": ["No measurement on a strained, capped, alloyed or partly covered metal was compared. Against 87 measured barriers on flat faces, mostly of metals, r²SCAN+rVV10's median error is 26% (0.08 eV), more often too high than too low, which misses our mark of 20%. Between cases that share an adatom or a substrate and differ by over 0.1 eV, it has the right order in 169 of 186 pairs, with a mean error of 47% of the mean difference. The measurements have errors too, and those of different laboratories sometimes differ severalfold. On the 67 that all three have, the median errors are 25% in r²SCAN+rVV10, 26% in PBEsol and 19% in RPBE.", "Against 26 measured adsorption energies of metal atoms, nearly all on metals, r²SCAN+rVV10's median error is 26% (0.53 eV; always guessing the measured median gives 15%), and it binds too strongly in 21. That misses our mark of 10%.", "A harder search from other starts, begun on another potential, was made for 24 random cases of this sort. It changed none of 31 barriers by over 0.03 eV, and 2 more had a value in only one of the searches. Rearranged structures are only met by chance, and it met one over 0.1 eV below the usual search's lowest in 1 of those cases. In one its lowest site was 1.6 eV (20%) higher.", "In 15 random cases on flat metals, two more layers with a finer k-mesh and more vacuum changed barriers by a mean of 0.01 eV (2% of their mean size) and at most 0.03 eV, and adsorption energies by a mean of 0.04 eV (1% or less of their mean size) and at most 0.14 eV. In 1 case the larger cell gave no barrier. In one more the two cells' lowest sites were unlike structures, 2.8 eV apart.", "In 11 random cases on flat metals, a wider cell changed barriers by a mean of 0.01 eV (3% of their mean size) and at most 0.07 eV, and adsorption energies by a mean of 0.04 eV (1% of their mean size) and at most 0.11 eV. In one more the two cells' lowest sites were unlike structures, 1.1 eV apart."], "meanings": "An adsorption energy is from the clean slab and the free atom, and is negative where the atom binds. A barrier for hopping is the highest saddle on the lowest route that was found from the adatom's lowest site to a copy of it, less that site's energy. A structure counts as rearranged, and not as a site, if an atom of the slab has left its place, or if the adatom lies over 2 Å below where it would touch the slab from above (by covalent radii).", "doubts": ["Some of these results are doubtful; see the notes after them."], "energies_eV": {"barrier for hopping, in the easiest direction": {"r²SCAN+rVV10": 0.19, "PBEsol": 0.312, "RPBE": 0.241}, "adsorption energy": {"r²SCAN+rVV10": -4.273, "PBEsol": -4.855, "RPBE": -3.668}}, "agreement_between_methods": ["The barrier for hopping spans 0.122 eV among these 3 methods, or 49% of their mean size.", "The adsorption energy spans 1.187 eV among these 3 methods, or 28% of their mean size.", "They agree on the sign of each energy that more than one of them gives."], "rates_per_second": {"about": "At 25, 100, 250 and 400 °C, for crossing one copy of that saddle from the site that its barrier counts from, by transition-state theory with no tunnelling or recrossing. Every method takes r²SCAN+rVV10's prefactors, which treat the adatom alone, on a held slab, as a quantum harmonic oscillator. The prefactors haven't been checked against measurements, and an error of 0.1 eV in a barrier changes a rate 49-fold at 25 °C and 5.6-fold at 400 °C.", "hopping, in the easiest direction": {"prefactor": "2.3e12, 2.3e12, 2.3e12, 2.3e12 (from vibrations of 3.2, 3.2 and 6.5 THz at the site, and 4.4 and 6.6 THz across the saddle)", "r²SCAN+rVV10": "1.4e9, 6.2e9, 3.4e10, 8.7e10", "PBEsol": "1.2e7, 1.4e8, 2.3e9, 1.1e10", "RPBE": "1.9e8, 1.3e9, 1.1e10, 3.6e10", "fastest_over_slowest": "1.2e2, 44, 15, 8.2"}}, "routes_in_r²SCAN+rVV10": {"barrier for hopping, in the easiest direction": "Routes of this height span the whole plane. On the corrected potential one of them has 2 moves, of 1.6 and 1.6 Å, and advances by (2.7, 0.0) Å."}, "sites_and_saddles_in_r²SCAN+rVV10": {"lowest site": {"place": "an hcp hollow (above an atom of the second layer)", "nearest_neighbours_A": "1 Ir at 2.42, 2 Ir at 2.43", "height_over_the_clean_slab's_outermost_atom_A": 1.84, "most_displaced_atom_of_the_slab": "Ir, by 0.08 Å", "adatom's_Bader_charge_e": 0.51, "adatom's_Hirshfeld_moment_muB": 2.27, "cell's_moment_muB": 2.94, "change_in_the_work_function_eV": -0.72, "atoms_around_the_adatom_A": "Co 0.00 0.00 0.00; Ir 0.00 -1.62 -1.80; Ir -1.41 0.81 -1.80; Ir 1.41 0.81 -1.80; Ir -2.71 -1.56 -1.84; Ir 2.71 -1.56 -1.84; Ir 0.00 3.13 -1.84; Ir 0.00 0.00 -4.03"}, "saddle of the hop": {"energy_over_the_lowest_site_eV": 0.19, "place": "a bridge", "nearest_neighbours_A": "2 Ir at 2.37", "height_over_the_clean_slab's_outermost_atom_A": 1.9, "most_displaced_atom_of_the_slab": "Ir, by 0.08 Å", "adatom's_Bader_charge_e": 0.52, "adatom's_Hirshfeld_moment_muB": 2.28, "cell's_moment_muB": 2.63, "change_in_the_work_function_eV": -0.8, "adatom's_rough_share_of_the_motion_along_the_path": 0.97, "atoms_around_the_adatom_A": "Co 0.00 0.00 0.00; Ir 0.72 -1.23 -1.89; Ir -0.71 1.24 -1.89; Ir -2.01 -1.16 -1.86; Ir 2.04 1.18 -1.86; Ir -3.37 1.18 -1.90; Ir -0.66 -3.51 -1.90; Ir 0.69 3.52 -1.91; Ir 3.40 -1.16 -1.91; Ir 0.69 0.40 -4.10"}, "other site 1": {"energy_over_the_lowest_site_eV": 0.056, "place": "an fcc hollow (above no atom of the second layer)", "nearest_neighbours_A": "3 Ir at 2.44", "height_over_the_clean_slab's_outermost_atom_A": 1.88, "most_displaced_atom_of_the_slab": "Ir, by 0.07 Å", "adatom's_Bader_charge_e": 0.51, "adatom's_Hirshfeld_moment_muB": 2.24, "cell's_moment_muB": 2.95, "change_in_the_work_function_eV": -0.76, "atoms_around_the_adatom_A": "Co 0.00 0.00 0.00; Ir 0.00 1.61 -1.84; Ir 1.39 -0.80 -1.84; Ir -1.39 -0.80 -1.84; Ir 2.71 1.56 -1.87; Ir -2.71 1.56 -1.87; Ir 0.00 -3.13 -1.87"}}, "clean_surface": {"work_function_eV": {"r²SCAN+rVV10": 5.75, "PBEsol": 5.72, "RPBE": 5.44}, "top_layer's_d_band_centre_from_the_Fermi_level_eV": {"r²SCAN+rVV10": {"Ir": -2.33}}}, "free_atom": {"moment_muB": {"r²SCAN+rVV10": 3.0, "PBEsol": 3.0, "RPBE": 3.0}}, "notes_on_the_results": {"doubts": ["For the clean slab, the program warned in r²SCAN+rVV10 that it couldn't rule out a lower magnetic state."]}, "run_times": ["r²SCAN+rVV10 relaxation of a bulk metal in the DFT code (2 atoms): 12 s on 8 vCPUs (AMD EPYC).", "r²SCAN+rVV10 relaxation of a clean slab (80 atoms): 1,285 s on 16 vCPUs (AMD EPYC).", "search for sites and paths on the learned potential PET-OMat-S v1.0.0 (81 atoms): 141 s on 8 vCPUs (AMD EPYC).", "r²SCAN+rVV10 single points that steer the search in the DFT code, 3 runs (81 atoms): 367 to 942 s each on 16 vCPUs (AMD EPYC, Intel Xeon).", "search for sites and paths on the learned potential PET-OMat-S v1.0.0, corrected to the DFT points so far, 3 runs (81 atoms): 78 to 108 s each on 8 vCPUs (AMD EPYC, Intel Xeon).", "r²SCAN+rVV10 points that settle a minimum, and its search for lower states, in the DFT code, 2 runs (81 atoms): 1,560 to 2,232 s each on 16 vCPUs (Intel Xeon).", "r²SCAN+rVV10 points that settle a saddle, and its search for lower states, in the DFT code (81 atoms): 12,957 s on 16 vCPUs (Intel Xeon).", "r²SCAN+rVV10 single point of a clean slab, with the search for lower states, in the DFT code (80 atoms): 1,677 s on 16 vCPUs (AMD EPYC).", "r²SCAN+rVV10 states of a free atom in the DFT code (1 atoms): 275 s on 8 vCPUs (AMD EPYC).", "r²SCAN+rVV10 single points for the adatom's vibrations in the DFT code, 2 runs (81 atoms): 1,146 to 1,271 s each on 16 vCPUs (AMD EPYC).", "PBEsol relaxation of a bulk metal in the DFT code (2 atoms): 8 s on 8 vCPUs (AMD EPYC).", "PBEsol relaxation of a clean slab, 2 runs (80 atoms): 23 to 272 s each on 16 vCPUs (AMD EPYC).", "PBEsol single point of a clean slab, with the search for lower states, in the DFT code (80 atoms): 392 s on 16 vCPUs (Intel Xeon).", "PBEsol states of a free atom in the DFT code (1 atoms): 26 s on 8 vCPUs (AMD EPYC).", "PBEsol points that settle a minimum, and its search for lower states, in the DFT code, 2 runs (81 atoms): 387 to 420 s each on 16 vCPUs (AMD EPYC, Intel Xeon).", "PBEsol points that settle a saddle, and its search for lower states, in the DFT code (81 atoms): 785 s on 16 vCPUs (Intel Xeon).", "RPBE relaxation of a bulk metal in the DFT code (2 atoms): 8 s on 8 vCPUs (AMD EPYC).", "RPBE relaxation of a clean slab, 2 runs (80 atoms): 25 to 384 s each on 16 vCPUs (AMD EPYC).", "RPBE single point of a clean slab, with the search for lower states, in the DFT code (80 atoms): 441 s on 16 vCPUs (AMD EPYC).", "RPBE states of a free atom in the DFT code (1 atoms): 30 s on 8 vCPUs (AMD EPYC).", "RPBE points that settle a minimum, and its search for lower states, in the DFT code, 2 runs (81 atoms): 510 to 1,059 s each on 16 vCPUs (Intel Xeon).", "RPBE points that settle a saddle, and its search for lower states, in the DFT code (81 atoms): 576 s on 16 vCPUs (Intel Xeon)."]}